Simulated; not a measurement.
{"formula": "C13H9CdN5S5", "space_group": "P-1", "property": "orbital make-up of the electronic states", "method": {"name": "r²SCAN+rVV10, with Löwdin's projections of the states", "program": "our DFT code", "known_error": "In our tests on 61 crystals, our DFT code and VASP agreed within 0.05 eV on a centre and 1 point on a share nine times in ten, but another choice of orbitals often changes a share by 10 to 60% of itself, and typically moves a centre by 0.1 eV, or by 0.3 for an early metal's d and 0.7 for a metal's p."}, "notes": ["Our DFT code projects the states on free atoms' orbitals, made orthogonal by Löwdin's method, and our own script averages over energy, so counts and shares are approximate.", "A shell's centre is the mean energy of the middle 80% of its filled states, over all its element's atoms, and its marks are the means around their 10% and 90% points. Its count includes its share of the bonds, so a formally empty shell has one too.", "In our tests against measurement (in arXiv:1505.05245 and arXiv:2007.11150), r²SCAN put the d states of Zn and Cd 1.6 to 3.2 eV too high.", "Energies are from the valence-band top, and states are counted down to −12 eV, or −17 for Cd 4d. A shell may have gaps between its marks, so its centre is a mean and needn't be a level. Weight in a distant band can pull a mark far out, and the centre too.", "The shares of the highest filled and the lowest empty state are means over any states that are degenerate with them. Those within 0.3 eV can differ, since a flatter band nearby can outweigh that state.", "The rest of the states lies in shells that aren't named, such as most elements' outer s, or in no orbital, as between the atoms. Most metals' empty p shells aren't projected on, so their neighbours' counts and shares take in part of that weight.", "The remaining notes are on the crystal's structure and ground state.", "The gap in r²SCAN+rVV10 is typically 20 to 30% too narrow, by our tests."], "caution": "Some of these results are doubtful; see the notes after them.", "values": {"filled_shells": {"Cd 4d": {"electrons_per_atom": 10.0, "centre_eV": -6.97, "lower_mark_eV": -7.6, "upper_mark_eV": -5.2}, "C 2p": {"electrons_per_atom": 2.6, "centre_eV": -4.96, "lower_mark_eV": -9.4, "upper_mark_eV": -1.9}, "N 2p": {"electrons_per_atom": 3.7, "centre_eV": -3.98, "lower_mark_eV": -9.0, "upper_mark_eV": -0.6}, "H 1s": {"electrons_per_atom": 0.7, "centre_eV": -6.42, "lower_mark_eV": -10.6, "upper_mark_eV": -3.8}, "S 3p": {"electrons_per_atom": 4.2, "centre_eV": -2.39, "lower_mark_eV": -6.2, "upper_mark_eV": -0.1}}, "shares_within_0.3_eV_of_the_valence_band_top_percent": {"S 3p": 70, "N 2p": 24, "C 2p": 2, "Cd 4d": 1, "the rest": 2}, "shares_within_0.3_eV_of_the_conduction_band_bottom_percent": {"C 2p": 50, "S 3p": 24, "N 2p": 18, "the rest": 9}, "shares_of_the_highest_filled_state_percent": {"S 3p": 71, "N 2p": 24, "C 2p": 2, "Cd 4d": 2, "the rest": 2}, "shares_of_the_lowest_empty_state_percent": {"C 2p": 49, "S 3p": 24, "N 2p": 18, "the rest": 9}}, "structure": {"cell": {"a": 8.02, "b": 10.531, "c": 11.626, "alpha": 80.63, "beta": 74.51, "gamma": 71.71}, "sites": [["Cd", "2i", 0.1859, 0.2055, 0.4551], ["C", "2i", 0.0432, 0.7906, 0.154], ["C", "2i", 0.0577, 0.8255, 0.913], ["C", "2i", 0.0611, 0.4722, 0.6275], ["C", "2i", 0.0822, 0.2103, 1.0017], ["C", "2i", 0.145, 0.9222, 0.3868], ["C", "2i", 0.1875, 0.8285, 0.0758], ["C", "2i", 0.1943, 0.8464, 0.9539], ["C", "2i", 0.376, 0.5428, 0.3379], ["C", "2i", 0.3746, 0.9423, 0.6235], ["C", "2i", 0.4078, 0.399, 0.8311], ["C", "2i", 0.4078, 0.6271, 0.4047], ["C", "2i", 0.4703, 0.3013, 0.6502], ["C", "2i", 0.4664, 0.5306, 0.2185], ["N", "2i", 0.0713, 0.8479, 0.4497], ["N", "2i", 0.0901, 0.227, 0.8843], ["N", "2i", 0.124, 0.3779, 0.5721], ["N", "2i", 0.3055, 0.0571, 0.6046], ["N", "2i", 0.3799, 0.318, 0.7642], ["H", "2i", 0.0312, 0.7755, 0.2501], ["H", "2i", 0.059, 0.8365, 0.8186], ["H", "2i", 0.2906, 0.8451, 0.1108], ["H", "2i", 0.3054, 0.8747, 0.89], ["H", "2i", 0.2734, 0.2721, 0.8025], ["H", "2i", 0.2775, 0.4884, 0.3783], ["H", "2i", 0.3367, 0.6405, 0.4969], ["H", "2i", 0.4402, 0.2305, 0.6068], ["H", "2i", 0.4397, 0.4683, 0.1641], ["S", "2i", 0.0263, 0.3998, 0.2915], ["S", "2i", 0.2562, 0.0199, 0.2977], ["S", "2i", 0.269, 0.2286, 0.047], ["S", "2i", 0.2764, 0.4195, 0.9783], ["S", "2i", 0.4701, 0.7825, 0.6525]], "relaxed_in": "r²SCAN+rVV10", "starting_structure": "a measured one from the Crystallography Open Database"}, "ground_state": {"method": "r²SCAN+rVV10", "program": "our DFT code", "energy_above_hull_meV_per_atom": 249, "magnetic_order": "none"}, "notes_on_the_results": {"notes": ["What a shell has below the lowest energy that is counted, as in the 2s bands of N, O and F, is left out, so its count can be short. That limit may run through a band here, so the marks and centres of H 1s may depend on it.", "The remaining notes are on the crystal's structure and ground state.", "Its volume ends 6% smaller than in the measured structure from which it began. The calculation leaves out thermal and zero-point expansion."]}, "run_times": {"this_property": ["Our DFT code, r²SCAN+rVV10 single point with density of states (66 atoms, 36 k-points, 240-point k-mesh for the density of states): 4.5 min on 16 vCPUs (AMD EPYC)."]}}